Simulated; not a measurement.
{"formula": "As2Te", "space_group": "P-3m1", "property": "band gap", "method": {"name": "HSE06, without phonons or spin–orbit coupling, but for the values that name the coupling", "program": "dft", "known_error": "In our tests HSE06 closed several narrow gaps, of up to 0.3 eV, and an optical one of 0.75 eV. A zero can also be false where the real crystal has a lower symmetry."}, "notes": ["The calculation keeps the crystal's symmetry, so it could miss a gap that needs orbitals or charges to order, or atoms to pair."], "values": {"band_gap_eV": 0.0, "band_gap_with_spin_orbit_eV": 0.0}, "structure": {"cell": {"a": 3.925, "c": 16.829}, "sites": [["As", "2c", 0, 0, 0.3639], ["As", "2d", "1/3", "2/3", 0.1129], ["As", "2d", "1/3", "2/3", 0.4371], ["Te", "1a", 0, 0, 0], ["Te", "2d", "1/3", "2/3", 0.7901]], "relaxed_in": "r²SCAN+rVV10", "starting_structure": "a calculated one from the Alexandria database"}, "ground_state": {"method": "r²SCAN+rVV10", "program": "dft", "energy_above_hull_meV_per_atom": 51, "band_gap_eV": 0.0, "band_gap_with_spin_orbit_eV": 0.0, "magnetic_order": "none"}, "notes_on_the_results": {"notes": ["The valence and conduction bands overlap, by at least 0.29 eV.", "When HSE06 is made self-consistent with spin–orbit coupling, any gap is still under 0.05 eV."]}, "run_times": {"this_property": ["HSE06 single point with band energies (9 atoms, 98 k-points, bands at 10 k-points): 3.1 min on 16 vCPUs (AMD EPYC).", "HSE06+SOC single point with band energies (9 atoms, 98 k-points, bands at 2 k-points): 5.2 min on 32 vCPUs (AMD EPYC).", "Together these used 3.6 vCPU-hours."]}}